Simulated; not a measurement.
{"step": "SiHF2* → SiF2* + H*", "face": "Mo₅Si₃(110)", "about": "Part of a network of reactions for the thermal atomic layer deposition of Mo5Si3 on itself. The slab was cut from the crystal at rev-vdW-DF2's lattice (a = 9.661, c = 4.905 Å), and is 6.8 Å thick, with its lowest 39% of atoms held and Si outermost. In rev-vdW-DF2 it had the lowest surface energy of 18 endings of 3 low-index faces that aren't polar, each in its smallest cell, at chemical potentials midway between those of the film's equilibria with its two neighbouring solids. In rev-vdW-DF2's tests of this slab with Cl, CO and an adatom, a finer k-mesh than the energies' moved an energy of adsorption by up to 0.01 eV (0.7%), a wider cell (where the site was the same) by 0.010 eV (0.5%), and more held layers by 0.11 eV (5.8%), where the percentages are of those energies' mean size.", "method": "Plane-wave PAW DFT in our DFT code. rev-vdW-DF2 made the structures and vibrations, from starts that learned potentials proposed, and r²SCAN+rVV10, optB88-vdW and RPBE are single points on those structures. optB88-vdW is close kin to rev-vdW-DF2, so their agreement shows little, and RPBE has no dispersion, so it binds large fragments too weakly. A star marks what is adsorbed. Each fragment is alone in its cell on a clean face, where a film that grows is crowded and rough. Energies are electronic, with no zero-point energy unless they say so. The slab is Mo30Si24, with its lowest 21 atoms held, in a cell of 1.01 nm² by 22.5 Å, with a dipole correction. Its k-mesh is 2×2 shifted for structures and 3×3 for energies, which are extrapolated from a Gaussian smearing of 0.2 eV. Each energy had a search for lower electronic states. rev-vdW-DF2's also tested for a magnet, and the other methods have spin only where it found one. Wavenumbers are with the slab held still, so by the reduced mass the stretch of a bond to one of its atoms is too low, by up to about half where that atom is much the lighter. Reactants and products are each at their lowest found, and apart, from runs that aren't among those timed here. Atoms count as bonded within 1.22 times the sum of their covalent radii plus 0.1 Å, and hollows of different stacking aren't told apart.", "search": "The learned potential PET-MAD began 18 scans and 40 guesses with the bonds half made, and refined the lowest, which it also tried at 24 other places. Another learned potential climbed from 32 copies of the lowest tops. DFT tried 1 of the lowest paths, and a lower one may exist. Moves between sites and conformers are taken to be faster than the step. One calculator jumped between all these structures, which is the likely cause of any warning on its trajectory's energy.", "known_errors": ["Against 15 barriers of small molecules on Ru, Rh, Ir and NiAl, derived from measurements (three are those of functionals that match molecular beams, one of them RPBE), the mean absolute error was 0.41 eV (46% of the mean size) in rev-vdW-DF2, 0.50 (55%) in r²SCAN+rVV10, 0.35 (39%) in optB88-vdW and 0.16 (18%) in RPBE. On average rev-vdW-DF2 put the 7 from the gas 0.56 eV (77%) too low, the 5 splittings on the surface 0.29 eV (31%) too low and the 3 recombinations 0.28 eV (22%) too high. In rev-vdW-DF2, 29 differences between them of over 0.2 eV (0.87 on average) were 58% off, and 86% had the right sign. So rev-vdW-DF2 missed our pass mark (0.2 eV and 25%, with differences under 50% off and 85% right in sign). RPBE met it. Trends between faces are barely tested. No measured case had a halogen, a precursor or a large ligand, or was on Mo or a silicide.", "A random 162 steps were searched again on PET-MAD alone, about three times as hard and from another seed. In rev-vdW-DF2 its top was over 0.1 eV lower (about 14% of a typical barrier) in 24, and that much higher in 11. Only 10 of the lower ones were converged saddles that lead to the products, and those were at most 0.5 eV lower.", "As a test of the program alone, VASP made r²SCAN+rVV10 single points on the same structures for 1099 steps of smaller fragments without spin. Its barriers differed from our DFT code's by a mean 0.004 eV (0.6% of their mean size), and by at most 0.03."], "outcome": "The top is a saddle that was converged on DFT's forces, with a negative curvature along its mode. DFT relaxations from its two sides gave the structures before and after it. Those could stop at 0.05 eV/Å, so either may be a shelf and no true minimum.", "top_above_the_reactants_eV": {"rev-vdW-DF2": 0.81, "r²SCAN+rVV10": 0.86, "optB88-vdW": 0.8, "RPBE": 0.82, "range": "0.06 eV, 7% of their mean size (0.06 eV without RPBE)"}, "reaction_energy_eV": {"rev-vdW-DF2": -0.04, "r²SCAN+rVV10": -0.02, "optB88-vdW": -0.03, "RPBE": -0.03, "range": "0.02 eV, of values near zero (0.02 eV without RPBE)", "signs": "too near zero to tell"}, "rates": {"about": "By transition-state theory, at kT/h over the highest in free energy of the top and the two sides, with no tunnelling, diffusion or count of equivalent paths. Where two fragments meet, a constant is per site, and is to be multiplied by both coverages. The adsorbate's atoms vibrate harmonically on a rigid slab, with imaginary modes and those under 50 cm⁻¹ raised to that, which understates the entropy of what is loosely bound.", "°C": [200, 300, 400], "forward": {"rev-vdW-DF2_zero_point_change_to_the_top_eV": -0.07, "rev-vdW-DF2_prefactor_over_the_top_at_300_°C_per_s": "1.4e+13", "log10_rate_constant_per_s": {"rev-vdW-DF2": [5.2, 6.7, 7.7], "r²SCAN+rVV10": [4.7, 6.2, 7.3], "optB88-vdW": [5.3, 6.7, 7.7], "RPBE": [5.1, 6.5, 7.6], "range": [0.6, 0.5, 0.4], "range_without_RPBE": [0.6, 0.5, 0.4]}}, "backward": {"rev-vdW-DF2_zero_point_change_to_the_top_eV": -0.03, "rev-vdW-DF2_prefactor_over_the_top_at_300_°C_per_s": "9.0e+12", "log10_rate_constant_per_s": {"rev-vdW-DF2": [4.2, 5.8, 6.9], "r²SCAN+rVV10": [3.8, 5.5, 6.6], "optB88-vdW": [4.3, 5.8, 6.9], "RPBE": [4.2, 5.7, 6.9], "range": [0.5, 0.3, 0.3], "range_without_RPBE": [0.5, 0.3, 0.3]}}}, "in_rev-vdW-DF2": {"apart": {"SiHF2*": "Si to 2 Mo; H to 1 Mo", "SiF2*": "Si to 2 Mo", "H*": "H to 2 Mo"}, "along_the_path": {"before": {"eV_against_the_top_on_the_structures_mesh": -0.76, "parting_Si2–H3_Å": 1.66, "bonded": "Si to 2 Mo; H to 1 Mo"}, "top": {"eV_against_the_top_on_the_structures_mesh": 0.0, "parting_Si2–H3_Å": 2.82, "bonded": "Si to 2 Mo; H to 1 Si"}, "after": {"eV_against_the_top_on_the_structures_mesh": -0.48, "parting_Si2–H3_Å": 3.75, "bonded": "Si to 2 Mo; H to 1 Si"}}, "at_the_top": {"bonds_to_the_slab_Å": {"Si2–Mo(s)": [2.48, 2.52], "H3–Si(s)": [1.53]}, "own_bonds_Å": {"F1–Si2": 1.62, "Si2–F4": 1.62}, "bader_charge_e": -0.73, "bader_charges_e": {"F1": -0.86, "Si2": 1.54, "H3": -0.55, "F4": -0.86}, "work_function_eV": {"clean": 4.92, "with_it": 5.36}, "d_band_centre_of_the_bonded_atoms_when_clean_eV": -0.32, "largest_move_of_a_slab_atom_Å": 0.18, "wavenumbers_cm-1": "626i 45 98 106 171 196 239 363 588 797 825 1864", "structure_Å": "F1 0.00 0.00 2.15; Si2 0.94 -0.91 1.21; H3 0.12 -3.60 1.11; F4 1.79 -1.74 2.31; Mo(s) 1.97 -0.05 -0.88; Mo(s) 0.05 -2.09 -0.84; Si(s) -0.42 -4.56 0.04"}}, "run_times": ["a search for a fragment's poses with the learned potential PET-MAD (58 atoms): 401 s on 16 vCPUs (AMD EPYC).", "a search for a step's saddles with the learned potential PET-MAD (58 atoms): 806 s on 16 vCPUs (AMD EPYC).", "rev-vdW-DF2 search for a saddle and its ends in our DFT code, with the learned potential PET-MAD choosing the steps (58 atoms): 842 s on 16 vCPUs (Intel Xeon).", "rev-vdW-DF2 relaxation of a slab in our DFT code (54 atoms): 20 s on 16 vCPUs (AMD EPYC).", "rev-vdW-DF2 single point on a slab in our DFT code, with a search for lower electronic states, 3 runs (54 to 58 atoms): 14 to 310 s each on 16 vCPUs (AMD EPYC, Intel Xeon).", "r²SCAN+rVV10 single point on a slab in our DFT code, with a search for lower electronic states, 2 runs (54 to 58 atoms): 84 to 105 s each on 16 vCPUs (AMD EPYC, Intel Xeon).", "optB88-vdW single point on a slab in our DFT code, with a search for lower electronic states, 2 runs (54 to 58 atoms): 19 to 27 s each on 16 vCPUs (AMD EPYC).", "RPBE single point on a slab in our DFT code, with a search for lower electronic states, 2 runs (54 to 58 atoms): 16 to 25 s each on 16 vCPUs (AMD EPYC).", "searches for saddles and their ends with a learned potential, and not DFT (58 atoms): 28 s on one shared H100.", "rev-vdW-DF2 force constants of an adsorbate by finite differences in our DFT code (58 atoms): 613 s on 16 vCPUs (Intel Xeon)."]}